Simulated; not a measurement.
{"formula": "BaCo2F6", "space_group": "P-31m", "property": "band gap and magnetic moments under pressure", "method": {"name": "r²SCAN+U (U = 2.3 eV on Co), from cells of slightly less and more volume with the shape and atoms relaxed, at 0 K", "program": "dft", "known_error": "In our tests of r²SCAN on nine mostly stiff crystals without moments, the gap's dE/d ln V was on average 1.0 eV from the measured one and its dE/dP 7 meV per GPa, though a soft crystal's error per GPa can be many times that, and those tests say nothing of a magnet's slopes."}, "notes": ["The remaining notes are on the crystal's structure and ground state.", "In our tests on five chlorides and bromides, the gap in r²SCAN with a U was up to 1.5 eV too narrow. We have tested no fluoride, whose gap may be several eV too narrow.", "r²SCAN+U can choose the wrong magnetic order, or give one to a crystal that really has none."], "caution": "Some of these results are doubtful; see the notes after them.", "structure": {"cell": {"a": 5.423, "c": 5.557}, "sites": [["Ba", "1a", 0, 0, 0], ["Co", "2d", "1/3", "2/3", 0.5], ["F", "6k", 0.368, 0, 0.3002]], "relaxed_in": "r²SCAN+U (U = 2.3 eV on Co)", "starting_structure": "a calculated one from the Alexandria database"}, "values": {"gap_slope_with_pressure_meV_per_GPa": -17.2, "gap_slope_with_log_volume_eV": 1.18, "least_direct_gap_slope_with_log_volume_eV": 0.79, "log_moment_slope_with_log_volume": 0.0, "hydrostatic_bulk_modulus_GPa": 68.6}, "ground_state": {"method": "r²SCAN+U", "program": "dft", "energy_above_hull_meV_per_atom": 34, "band_gap_eV": 3.96, "magnetic_order": "ferromagnetic", "kind_of_order_is_decided_in_this_method": false}, "notes_on_the_results": {"notes": ["With 2% less and more volume (steps of 0.02 in ln V), and the shape and atoms relaxed, in the same magnetic order, the pressure changes by +1.43 and −1.31 GPa, which is a bulk modulus of 68.6 GPa. Each 1% of volume changes a by 0.27% and c by 0.45%.", "The r²SCAN+U gap changes by −25 meV when squeezed and by +22 meV when stretched, so dE/d ln V is 1.18 eV and dE/dP is −17.2 meV per GPa.", "The least direct gap changes by −17 meV when squeezed and by +15 meV when stretched, so its dE/d ln V is 0.79 eV and its dE/dP is −11.6 meV per GPa.", "The integral of the spin density's size, which is 0.67 μB per atom, changes by +0.01% when squeezed and by −0.01% when stretched, so d ln m/d ln V is 0.00. The net moment doesn't change.", "A slope of under 1 eV in the volume is within the method's error, so even its sign is unsure.", "The remaining notes are on the crystal's structure and ground state.", "The magnetic order is undecided, since the lowest states are too close to rank with confidence."]}, "run_times": {"this_property": ["r²SCAN+U relaxation in a fixed cell, 5 runs (9 atoms, 7×7×7 k-mesh, spin-polarised): from 9 s (1 step) to 18 s (4 steps) on 16 vCPUs (AMD EPYC), summing to 63 s.", "r²SCAN+U single point with band energies, 3 runs (9 atoms, 7×7×7 k-mesh, bands at 41 k-points, spin-polarised): 10 to 13 s each on 16 vCPUs (AMD EPYC), summing to 33 s.", "Together these used 26 vCPU-minutes."]}}